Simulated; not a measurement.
{"material": "Pbcn Mo₂C(010) on C2/c Pd₅B₂(11-1)", "family": "joints between two conductors", "design": {"substrate": "Pd5B2", "film": "Mo2C", "fit": 1}, "method": "One abrupt interface between two stoichiometric slabs in vacuum, at 0 K, with the film strained to the substrate. Indices are on the axes of each space group's standard setting. Each crystal was relaxed beforehand in r²SCAN+rVV10 in VASP. The learned potential PET-MAD ranked its faces and endings, and with D3 chose the arrangement, and but for magnetic metals and some other magnets set the film's thinning and inner displacements and each slab's far face, which DFT holds as they are. r²SCAN+rVV10 in our DFT code (PAW, 480 eV, dipole correction) relaxed up to 6 Å on each side of the interface, and the same atoms of each slab alone, for up to three pairs of endings. The values are those of the pair with the highest work of separation less the cost of its two cuts, which is the potential's less what the bare slabs gain in DFT.", "check_against_measurements": {"summary": "The works were compared with published values for 30 pairs. The 6 pairs of solid elements, whose values rest on estimated surface energies, were 0.27 J/m² off (root mean square), but the 24 of a metal on a carbide, nitride or boride, mostly measured as liquid drops and then raised by 28% (the median by which the solid metals' calculated surface energies exceed their liquids' measured surface tensions), were 1.3 J/m² too high on average, and their differences hardly beat predicting none (1.15 against 1.26 J/m²). The work functions of 41 faces, nearly all of elements, were 0.31 eV off, and 0.11 eV too low on average. Works between other compounds, and the distance, are unchecked. About a fifth of the library was added after this comparison: most of its magnets, ordered alloys and semimetals, every crystal of over 24 atoms, and those with Pr, Nd or a noble gas.", "properties": {"work of separation": {"bar": "missed, with an error in a change of 1.18 J/m², against a bar of 0.45 and 1.44 for predicting no change", "least_change_taken_as_resolved": "1.45 J/m²"}, "contact potential": {"bar": "missed, with an error in a change of 0.41 eV, against a bar of 0.30 and 0.82 for predicting no change", "least_change_taken_as_resolved": "0.45 eV"}}}, "warnings": ["Nothing tests how far the two crystals would react in time, or whether this interface could be grown. Other faces, endings or oxygen contents can give very different values."], "caution": "Some of these results are doubtful; see the notes after them.", "substrate": {"formula": "Pd5B2", "space_group": "C2/c", "lattice_lengths_A": [12.818, 4.963, 5.477], "face": "(11-1)", "cells_in_the_ending": 1, "outer_planes_before_relaxing": "Pd, Pd₂B at 0.5 Å, PdB at 0.9 Å, Pd₂ at 1.5 Å", "on_the_relaxed_bare_face": "each element's outermost atom lies at a depth of 0.0 Å for Pd and 0.6 Å for B", "bare_work_function_eV": 4.9}, "film": {"formula": "Mo2C", "space_group": "Pbcn", "lattice_lengths_A": [4.721, 6.046, 5.207], "face": "(010)", "cells_in_the_ending": 1, "outer_planes_before_relaxing": "Mo₂C, Mo₂C at 1.5 Å", "on_the_relaxed_bare_face": "each element's outermost atom lies at a depth of 0.0 Å for C and 0.2 Å for Mo", "note": "The lattice lengths are the unstrained crystal's, and the bare levels the strained film's.", "bare_work_function_eV": 4.5}, "fit": "4 cells of Mo₂C(010) on 2 of Pd₅B₂(11-1), with [10-1] along [1-10], in 96.0 Å² and 208 atoms; the film is strained by +1.4% and −3.8% in the plane and +1.5% along its normal", "values": {"work_of_separation_J_per_m2": 3.73, "shortest_distance_across_A": 1.56, "contact_potential_eV": -0.41}, "standard_errors": {}, "definitions": {"work_of_separation_J_per_m2": "The energy to part the interface into two relaxed slabs, with the film still strained.", "shortest_distance_across_A": "The shortest distance between an atom of the substrate and one of the film.", "contact_potential_eV": "The film's work function less the substrate's, on the bare faces that join."}, "search": ["the learned potential PET-MAD, with D3's dispersion, relaxed 32 placings of 2 pairs of endings, and has a work of separation of 3.74 J/m² for this one", "Pd₅B₂ ends, before relaxing and in one cell of its face, in Pd, Pd₂B at 0.5 Å, PdB at 0.9 Å, Pd₂ at 1.5 Å", "Mo₂C ends, before relaxing and in one cell of its face, in Mo₂C, Mo₂C at 1.5 Å"], "other_endings": ["in the same DFT with Mo₂C ending in another arrangement of the same planes, which ranks 0.36 J/m² behind: contact potential −0.65 eV and work of separation 3.37 J/m², with a bare work function of 4.25 eV for Mo₂C and C–Pd nearest across (its joined cell's furthest atom, of B, moved 1.06 Å)"], "bonding": "shortest distance across 1.56 Å (C–B, the film's atom first); contacts within 1.17 times their covalent radii and 0.7 Å of both atoms' shortest: C–B 1.0 per nm² at 1.56 Å, C–Pd 5.2 per nm² at 2.06–2.22 Å, Mo–B 4.2 per nm² at 2.29–2.74 Å, Mo–Pd 20.8 per nm² at 2.49–3.33 Å", "structure": {"cell_A": [[6.873, 0.0, 0.0], [-2.02, 13.962, 0.0], [0.0, 0.0, 40.32]], "symbols": "Pd Pd Pd B Pd B Pd Pd B Pd B Pd Pd Pd Pd Pd Pd B Pd B Pd Pd B Pd B Pd Pd Pd Pd Pd Pd B Pd B Pd Pd B Pd B Pd Pd Pd Pd Pd Pd B Pd B Pd Pd B Pd B Pd Pd Pd Pd Pd Pd B Pd B Pd Pd B Pd B Pd Pd Pd Pd Pd Pd B Pd B Pd Pd B Pd B Pd Pd Pd Pd Pd Pd B Pd B Pd Pd B Pd B Pd Pd Pd Pd Pd Pd B Pd B Pd Pd B Pd B Pd Pd Pd Mo Mo C C Mo Mo Mo Mo C C Mo Mo Mo Mo C C Mo Mo Mo Mo C C Mo Mo Mo Mo C C Mo Mo Mo Mo C C Mo Mo Mo Mo C C Mo Mo Mo Mo C C Mo Mo Mo Mo C C Mo Mo Mo Mo C C Mo Mo Mo Mo C C Mo Mo Mo Mo C C Mo Mo Mo Mo C C Mo Mo Mo Mo C C Mo Mo Mo Mo C C Mo Mo Mo Mo C C Mo Mo", "substrate_atoms": 112, "positions_from_the_learned_potential_A": [[4.39, 5.5, 7.32], [0.15, 0.66, 7.57], [6.26, 3.53, 7.79], [3.63, 3.58, 7.94], [4.36, 1.51, 7.94], [2.49, 0.45, 8.16], [1.93, 2.48, 8.42], [2.01, 5.16, 8.72], [5.8, 0.28, 9.17], [-0.48, 6.07, 9.23], [0.42, 3.98, 9.5], [4.39, 4.09, 9.76], [3.87, 6.94, 9.88], [6.46, 2.06, 10.16], [3.76, 1.42, 10.74], [1.92, 3.53, 11.04], [1.4, 6.49, 11.26], [5.37, 6.47, 11.33], [-0.54, 4.46, 11.61], [4.37, 3.23, 11.69], [3.8, 5.3, 12.18], [1.37, 1.1, 12.35], [0.84, 3.14, 12.84], [5.75, 1.99, 12.89], [2.23, 6.91, 13.18], [-0.66, 6.92, 13.21], [3.25, 2.86, 13.42], [1.42, 4.98, 13.74], [5.57, 4.35, 14.34], [3.74, 6.46, 14.67], [0.77, 2.4, 14.88], [4.76, 2.41, 14.9], [5.68, 0.36, 15.2], [-0.73, 6.18, 15.25], [3.17, 1.22, 15.68], [3.16, 4.0, 16.01], [2.69, 6.03, 16.51], [0.68, 4.96, 16.54], [1.46, 2.95, 16.79], [5.64, 2.75, 16.75], [5.01, 5.81, 16.99], [0.8, 0.96, 17.31], [4.79, 0.2, 17.91], [3.04, 2.27, 18.19], [2.46, 5.46, 18.67], [-0.35, 5.37, 18.55], [0.69, 3.37, 18.86], [5.11, 2.03, 18.79], [4.93, 4.02, 19.01], [4.74, 7.0, 19.44], [1.78, 1.73, 19.73], [6.6, 1.12, 19.94], [2.89, 6.63, 20.36], [-0.16, 5.31, 20.68], [3.76, 1.69, 20.72], [3.81, 4.89, 21.07], [-0.06, 12.48, 7.32], [2.57, 7.64, 7.57], [1.82, 10.51, 7.79], [-0.82, 10.56, 7.94], [-0.08, 8.49, 7.94], [4.92, 7.43, 8.16], [4.35, 9.46, 8.42], [4.44, 12.14, 8.72], [1.36, 7.27, 9.17], [1.94, 13.05, 9.23], [2.84, 10.96, 9.5], [-0.05, 11.07, 9.76], [-0.57, 13.92, 9.88], [2.01, 9.04, 10.16], [-0.68, 8.4, 10.74], [4.34, 10.51, 11.04], [3.83, 13.47, 11.26], [0.93, 13.45, 11.33], [1.89, 11.44, 11.61], [-0.08, 10.21, 11.69], [-0.65, 12.28, 12.18], [3.8, 8.09, 12.35], [3.27, 10.13, 12.84], [1.3, 8.97, 12.89], [4.65, 13.89, 13.18], [1.77, 13.9, 13.21], [-1.2, 9.84, 13.42], [3.85, 11.96, 13.74], [1.12, 11.33, 14.34], [-0.71, 13.44, 14.67], [3.2, 9.38, 14.88], [0.31, 9.39, 14.9], [1.24, 7.34, 15.2], [1.7, 13.16, 15.25], [5.61, 8.23, 15.74], [-1.25, 10.97, 15.95], [-1.84, 13.05, 16.34], [3.09, 11.85, 16.39], [4.18, 9.69, 16.76], [1.18, 9.82, 16.81], [0.6, 12.67, 17.04], [3.1, 7.91, 17.4], [0.45, 7.25, 18.04], [-1.13, 9.39, 18.3], [4.94, 12.52, 18.29], [2.21, 12.19, 18.44], [3.33, 10.31, 18.67], [1.47, 8.93, 18.82], [0.92, 10.87, 19.46], [0.21, 13.66, 19.6], [4.81, 9.02, 20.17], [2.66, 8.69, 20.7], [-1.58, 13.25, 20.97], [2.94, 12.57, 20.44], [-0.1, 8.45, 20.78], [-1.38, 11.27, 20.49], [-1.18, 12.43, 32.77], [0.74, 1.12, 32.77], [5.69, 1.54, 33.0], [4.18, 12.01, 31.4], [5.66, 0.09, 31.38], [5.72, 2.98, 31.37], [0.82, 1.26, 29.87], [-1.27, 12.29, 29.87], [2.21, 13.76, 29.87], [-1.23, 13.75, 28.34], [5.78, 3.01, 28.31], [5.61, 0.06, 28.31], [-1.31, 12.28, 26.82], [0.87, 1.27, 26.84], [5.7, 1.55, 26.81], [4.18, 12.01, 25.3], [5.65, 0.09, 25.27], [5.7, 2.98, 25.23], [0.82, 1.27, 23.85], [-1.24, 12.31, 23.82], [2.17, 13.74, 23.73], [-1.19, 13.85, 22.34], [5.76, 2.9, 22.24], [5.68, 0.28, 22.38], [-0.17, 5.45, 32.77], [-0.27, 8.1, 32.77], [4.68, 8.52, 33.0], [5.19, 5.03, 31.4], [4.65, 7.07, 31.38], [4.71, 9.97, 31.37], [-0.19, 8.24, 29.87], [-0.26, 5.31, 29.87], [3.22, 6.78, 29.87], [-0.22, 6.77, 28.34], [4.77, 10.0, 28.31], [4.6, 7.04, 28.31], [-0.3, 5.3, 26.82], [-0.14, 8.25, 26.83], [4.68, 8.51, 26.81], [5.18, 5.03, 25.28], [4.66, 7.07, 25.25], [4.72, 9.97, 25.26], [-0.17, 8.22, 23.78], [-0.29, 5.32, 23.76], [3.24, 6.77, 23.75], [-0.22, 6.8, 22.19], [4.67, 9.83, 22.37], [4.63, 7.25, 22.24], [3.77, 1.96, 32.77], [3.67, 4.61, 32.77], [1.75, 5.03, 33.0], [2.25, 1.54, 31.4], [1.72, 3.58, 31.38], [1.78, 6.48, 31.37], [3.75, 4.75, 29.87], [3.69, 1.82, 29.87], [0.29, 3.28, 29.87], [3.72, 3.28, 28.34], [1.84, 6.5, 28.31], [1.67, 3.55, 28.31], [3.65, 1.82, 26.83], [3.8, 4.76, 26.83], [1.75, 5.02, 26.81], [2.27, 1.55, 25.3], [1.73, 3.59, 25.23], [1.77, 6.47, 25.25], [3.75, 4.71, 23.82], [3.67, 1.83, 23.78], [0.28, 3.3, 23.73], [3.68, 3.19, 22.22], [1.79, 6.38, 22.31], [1.68, 3.67, 22.24], [2.76, 8.94, 32.77], [2.66, 11.59, 32.77], [0.74, 12.01, 33.0], [1.24, 8.52, 31.4], [0.71, 10.56, 31.38], [0.77, 13.46, 31.37], [2.74, 11.73, 29.87], [2.68, 8.8, 29.87], [-0.72, 10.27, 29.87], [2.71, 10.26, 28.34], [0.83, 13.49, 28.31], [0.66, 10.53, 28.31], [2.63, 8.79, 26.83], [2.8, 11.73, 26.83], [0.75, 12.01, 26.81], [1.23, 8.51, 25.3], [0.72, 10.55, 25.26], [0.77, 13.47, 25.27], [2.77, 11.72, 23.79], [2.64, 8.79, 23.8], [-0.68, 10.28, 23.74], [2.71, 10.26, 22.29], [0.77, 13.29, 22.23], [0.77, 10.69, 22.26]], "relaxed_positions_A": [[4.39, 5.5, 7.32], [0.15, 0.66, 7.57], [6.26, 3.53, 7.79], [3.63, 3.58, 7.94], [4.36, 1.51, 7.94], [2.49, 0.45, 8.16], [1.93, 2.48, 8.42], [2.01, 5.16, 8.72], [5.8, 0.28, 9.17], [-0.48, 6.07, 9.23], [0.42, 3.98, 9.5], [4.39, 4.09, 9.76], [3.87, 6.94, 9.88], [6.46, 2.06, 10.16], [3.76, 1.42, 10.74], [1.92, 3.53, 11.04], [1.4, 6.49, 11.26], [5.37, 6.47, 11.33], [-0.54, 4.46, 11.61], [4.37, 3.23, 11.69], [3.8, 5.3, 12.18], [1.37, 1.1, 12.35], [0.84, 3.14, 12.84], [5.75, 1.99, 12.89], [2.23, 6.91, 13.18], [-0.66, 6.92, 13.21], [3.25, 2.86, 13.42], [1.42, 4.98, 13.74], [5.57, 4.35, 14.34], [3.74, 6.46, 14.67], [0.77, 2.4, 14.88], [4.76, 2.41, 14.9], [5.68, 0.36, 15.2], [-0.73, 6.18, 15.25], [3.17, 1.21, 15.7], [3.15, 3.99, 15.99], [2.66, 6.02, 16.49], [0.67, 4.93, 16.52], [1.47, 2.93, 16.78], [5.62, 2.75, 16.77], [5.01, 5.79, 16.98], [0.77, 0.97, 17.33], [4.75, 0.21, 17.95], [3.01, 2.29, 18.22], [2.48, 5.44, 18.62], [-0.38, 5.38, 18.56], [0.69, 3.42, 18.87], [5.1, 2.04, 18.82], [4.93, 4.03, 19.03], [4.77, 6.99, 19.44], [1.76, 1.81, 19.83], [6.57, 1.23, 20.01], [2.85, 6.66, 20.3], [-0.18, 5.31, 20.69], [3.72, 1.71, 20.76], [3.76, 4.93, 21.06], [-0.06, 12.48, 7.32], [2.57, 7.64, 7.57], [1.82, 10.51, 7.79], [-0.82, 10.56, 7.94], [-0.08, 8.49, 7.94], [4.92, 7.43, 8.16], [4.35, 9.46, 8.42], [4.44, 12.14, 8.72], [1.36, 7.27, 9.17], [1.94, 13.05, 9.23], [2.84, 10.96, 9.5], [-0.05, 11.07, 9.76], [-0.57, 13.92, 9.88], [2.01, 9.04, 10.16], [-0.68, 8.4, 10.74], [4.34, 10.51, 11.04], [3.83, 13.47, 11.26], [0.93, 13.45, 11.33], [1.89, 11.44, 11.61], [-0.08, 10.21, 11.69], [-0.65, 12.28, 12.18], [3.8, 8.09, 12.35], [3.27, 10.13, 12.84], [1.3, 8.97, 12.89], [4.65, 13.89, 13.18], [1.77, 13.9, 13.21], [-1.2, 9.84, 13.42], [3.85, 11.96, 13.74], [1.12, 11.33, 14.34], [-0.71, 13.44, 14.67], [3.2, 9.38, 14.88], [0.31, 9.39, 14.9], [1.24, 7.34, 15.2], [1.7, 13.16, 15.25], [5.61, 8.23, 15.74], [-1.26, 10.98, 15.96], [-1.8, 13.04, 16.38], [3.08, 11.88, 16.41], [4.18, 9.68, 16.76], [1.19, 9.8, 16.8], [0.58, 12.67, 17.06], [3.13, 7.88, 17.38], [0.46, 7.24, 18.02], [-1.13, 9.38, 18.29], [4.86, 12.55, 18.35], [2.26, 12.18, 18.46], [3.32, 10.28, 18.65], [1.44, 8.9, 18.86], [0.91, 10.88, 19.41], [0.17, 13.7, 19.63], [4.81, 9.04, 20.16], [2.67, 8.71, 20.74], [-1.69, 13.24, 20.87], [2.9, 12.43, 20.53], [-0.06, 8.47, 20.78], [-1.36, 11.24, 20.49], [-1.2, 12.45, 32.78], [0.73, 1.14, 32.78], [5.68, 1.56, 33.01], [4.16, 12.03, 31.41], [5.65, 0.11, 31.39], [5.71, 3.0, 31.38], [0.81, 1.28, 29.88], [-1.28, 12.31, 29.88], [2.19, 13.78, 29.88], [-1.24, 13.77, 28.34], [5.76, 3.03, 28.32], [5.6, 0.08, 28.32], [-1.33, 12.3, 26.84], [0.86, 1.3, 26.85], [5.68, 1.57, 26.82], [4.17, 12.03, 25.3], [5.64, 0.11, 25.29], [5.7, 3.01, 25.24], [0.79, 1.28, 23.81], [-1.24, 12.32, 23.83], [2.15, 13.76, 23.76], [-1.24, 13.82, 22.25], [5.73, 2.94, 22.22], [5.66, 0.28, 22.4], [-0.19, 5.47, 32.78], [-0.28, 8.12, 32.78], [4.67, 8.54, 33.01], [5.17, 5.05, 31.41], [4.64, 7.09, 31.39], [4.7, 9.99, 31.38], [-0.2, 8.26, 29.88], [-0.27, 5.33, 29.88], [3.2, 6.8, 29.88], [-0.23, 6.79, 28.34], [4.75, 10.01, 28.32], [4.59, 7.06, 28.32], [-0.32, 5.32, 26.83], [-0.15, 8.27, 26.84], [4.67, 8.53, 26.82], [5.17, 5.05, 25.27], [4.64, 7.09, 25.25], [4.73, 9.99, 25.28], [-0.17, 8.28, 23.76], [-0.29, 5.33, 23.75], [3.23, 6.79, 23.74], [-0.23, 6.82, 22.15], [4.67, 9.87, 22.38], [4.65, 7.25, 22.24], [3.75, 1.98, 32.78], [3.66, 4.63, 32.78], [1.74, 5.05, 33.01], [2.24, 1.56, 31.41], [1.7, 3.6, 31.39], [1.77, 6.5, 31.38], [3.74, 4.77, 29.88], [3.67, 1.84, 29.88], [0.27, 3.3, 29.88], [3.71, 3.3, 28.34], [1.82, 6.52, 28.32], [1.66, 3.57, 28.32], [3.63, 1.83, 26.84], [3.79, 4.79, 26.84], [1.74, 5.04, 26.82], [2.24, 1.57, 25.29], [1.71, 3.61, 25.23], [1.76, 6.49, 25.26], [3.73, 4.76, 23.79], [3.66, 1.83, 23.77], [0.27, 3.31, 23.72], [3.68, 3.22, 22.21], [1.77, 6.39, 22.3], [1.67, 3.63, 22.2], [2.74, 8.96, 32.78], [2.65, 11.61, 32.78], [0.73, 12.03, 33.01], [1.23, 8.54, 31.41], [0.7, 10.58, 31.39], [0.76, 13.48, 31.38], [2.73, 11.75, 29.88], [2.66, 8.82, 29.88], [-0.74, 10.29, 29.88], [2.7, 10.28, 28.34], [0.81, 13.51, 28.32], [0.65, 10.55, 28.32], [2.62, 8.8, 26.83], [2.79, 11.75, 26.85], [0.73, 12.03, 26.83], [1.23, 8.53, 25.3], [0.72, 10.57, 25.28], [0.75, 13.49, 25.28], [2.75, 11.76, 23.79], [2.62, 8.79, 23.77], [-0.68, 10.32, 23.74], [2.72, 10.32, 22.26], [0.74, 13.34, 22.26], [0.78, 10.74, 22.25]], "largest_force_eV_per_A": 0.068}, "notes_on_the_results": {"warnings": ["The joined cell has rearranged, moving an atom of Pd in Pd₅B₂ by 1.6 Å, and another search could end elsewhere.", "The crystals have begun to react or mix, and the values include that. These atoms have lost at least half of their shortest bonds to their own crystal, and are bonded to the other: 1 Pd of Pd₅B₂ (from B to C)."]}, "run_times": ["structure search with the learned potential PET-MAD and D3 (208 atoms): 662 s on 16 vCPUs (AMD EPYC).", "r²SCAN+rVV10 relaxation of a slab in our DFT code, 5 runs (96 to 208 atoms): 153 to 2,176 s each on 16 vCPUs (AMD EPYC, Intel Xeon).", "r²SCAN+rVV10 single point of a slab in our DFT code, 2 runs (208 atoms): 221 to 321 s each on 60 vCPUs (AMD EPYC, Intel Xeon).", "r²SCAN+rVV10 single point of a slab in our DFT code, 3 runs (96 to 112 atoms): 84 to 222 s each on 16 vCPUs (AMD EPYC, Intel Xeon)."]}